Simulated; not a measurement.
{"formula": "C2H6ClN5", "space_group": "P2_12_12_1", "property": "refractive index and optical absorption", "method": {"name": "r²SCAN+rVV10 by independent particles, moved to HSE06's gap, without excitons, local fields, phonons or spin–orbit coupling", "program": "dft", "known_error": "In our tests on three crystals of molecules or rare-gas atoms the refractive index was 6 to 9% too high, partly because their relaxed cells are denser than the measured ones."}, "notes": ["The onsets rest on HSE06's gap, which is too narrow in such crystals, and leave out excitons, which lower a real edge and so take back much of that error, or reverse it. In our two tests, that gap lay 0.3 and 0.4 eV above the measured edge of absorption.", "Coordinates of k are in the reciprocal axes of the conventional cell.", "The remaining notes are on the crystal's structure and ground state.", "In a crystal of molecules, the gap in r²SCAN+rVV10 was typically 35 to 45% narrower than by G₀W₀ in our tests."], "values": {"refractive_index_at_long_wavelengths": 1.65, "electronic_permittivity": 2.71, "refractive_index_at_589_nm": 1.67, "refractive_index_at_589_nm_by_polarisation": {"along a": 1.67, "along b": 1.69, "along c": 1.64}, "birefringence_at_long_wavelengths": 0.045, "birefringence_at_589_nm": 0.047, "abbe_number": 43, "onset_of_direct_absorption_at_1_per_μm_eV": 5.79, "onset_above_band_gap_eV": 0.03, "onset_of_direct_absorption_at_10_per_μm_eV": 5.94, "direct_absorption_at_589_nm_per_μm": 0, "efficiency_of_an_ideal_solar_cell_0.5_μm_thick_by_direct_absorption_percent": 0.0}, "structure": {"cell": {"a": 5.485, "b": 6.773, "c": 15.882}, "sites": [["C", "4a", 0.0391, 0.1955, 0.1393], ["C", "4a", 0.1522, 0.9692, 0.3883], ["H", "4a", 0.1373, 0.458, 0.9822], ["H", "4a", 0.1687, 0.0742, 0.1382], ["H", "4a", 0.1252, 0.516, 0.7917], ["H", "4a", 0.1736, 0.3602, 0.7115], ["H", "4a", 0.1938, 0.1102, 0.4166], ["H", "4a", 0.1679, 0.4893, 0.5563], ["N", "4a", 0.0479, 0.3591, 0.0924], ["N", "4a", 0.1633, 0.7087, 0.3161], ["N", "4a", 0.2121, 0.1216, 0.8326], ["N", "4a", 0.2286, 0.3975, 0.0324], ["N", "4a", 0.2459, 0.5663, 0.2606], ["Cl", "4a", 0.0721, 0.1708, 0.6]], "relaxed_in": "r²SCAN+rVV10", "starting_structure": "a measured one from the Crystallography Open Database"}, "ground_state": {"method": "r²SCAN+rVV10", "program": "dft", "energy_above_hull_meV_per_atom": 335, "magnetic_order": "none"}, "notes_on_the_results": {"notes": ["Every transition is moved up by 1.11 eV, which makes the least direct gap 5.78 eV, as in HSE06. The band gap in HSE06 is 5.75 eV, and without phonons nothing is absorbed between the two.", "The transition across r²SCAN+rVV10's least direct gap, at a point near k = (0.43, 0, 0), is weak: its Kane energy 2|p|²/m is 0.11 eV, as a mean over polarisations (0.14 along a, 0.01 along b and 0.20 along c). Several states lie at each end, and the Kane energy is summed over those at one end. The first transition at that point whose mean Kane energy is 1 eV or more lies 0.76 eV higher.", "The polarisations' onsets lie close together: their spread, from where one reaches 1 per μm to where all do, is 0.07 eV.", "Up to 13 eV, the mean ε₂, smoothed by 0.1 eV, has 7 peaks, of which the lowest in energy and the most prominent are 1.3 at 6.1 eV, 2.5 at 6.6 eV, 2.7 at 7.5 eV and 3.0 at 8.1 eV.", "The remaining notes are on the crystal's structure and ground state.", "Its volume ends 5% smaller than in the measured structure from which it began. The calculation leaves out thermal and zero-point expansion."]}, "run_times": {"this_property": ["HSE06 single point with band energies (56 atoms, 12 k-points, bands at 8 k-points): 55 s on 16 vCPUs (Intel Xeon).", "r²SCAN+rVV10 single point with independent-particle optics (56 atoms, 32 k-points, 16-point k-mesh for the optics, 232 bands, k·p interpolation between the k-points): 27 s on 16 vCPUs (AMD EPYC).", "r²SCAN+rVV10 single point with independent-particle optics (56 atoms, 32 k-points, 1 k-point for the optics, 93 empty bands): 53 s on 16 vCPUs (Intel Xeon).", "Together these used 36 vCPU-minutes."]}}